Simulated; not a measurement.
{"material": "amorphous Tb₀.₉Hf₀.₁O₁.₅₅ on Ga₂AsP", "family": "amorphous insulators on silicon, germanium and other cubic channels", "design": {"channel": "Ga2AsP", "host": "Tb", "guest": "Hf", "share": 0.1, "nitrogen": 0}, "what": "one cell of amorphous Tb₀.₉Hf₀.₁O₁.₅₅", "formula": "Hf4Tb34O59", "method": "Quenched from the melt with the learned potential PET-MAD, which also gave the vibrations, and relaxed with its cell in r²SCAN (our DFT code). The gap with vibrations is from one snapshot, so its difference from the gap at rest is noisy. A gap is at Γ. It passes over one filled level for every 20 anions, and up to as many empty ones that are spread over fewer than ten atoms. The optical permittivity is from r²SCAN in VASP.", "check_against_measurements": {"summary": "This method failed its check, against internal photoemission from one group on 12 channels and photoemission from seven groups on silicon. Between channels, a change in the insulator's conduction edge over the channel's valence edge was 0.68 eV off (root mean square), where 0.5 was allowed and predicting no change gives 0.70. A change of insulator was 0.69 eV off for electrons, against 0.64, and 0.87 for holes, against 0.92. Without silica, both were about twice as far off as predicting no change. Against internal photoemission, the conduction edges of insulators other than silica lay 0.5 eV too low on silicon, on average, and 0.5 eV too high on germanium. Barriers for holes were 0.7 eV too high on average, and Al₂O₃'s and HfO₂'s on silicon 0.9 to 2.3 eV too high. Nine of the alloy channels weren't compared, SiGe among them. The channel's gap, which the barrier for electrons subtracts, is unchecked, as are the density, the permittivity and the bonds.", "properties": {}}, "known_limit": "Where our DFT code holds a lanthanide's 4f shell in the core, it uses pslibrary's PAW files with an added f projector. That projector was set by agreement with VASP, so a repeat in VASP isn't wholly independent.", "caveats": ["The learned potential treated Tb as Y. DFT has Tb with its 4f shell in the core, so the edges leave out any 4f levels.", "By our own rule, a cell is partly crystallised if its cations' strongest Bragg peak is over half a perfect crystal's. Glassy ones have 0.15 to 0.4 of it, and some lie between.", "The hybrid's gaps of these glasses can miss those of real films by about 2 eV either way. Silica's is 9.9 eV against a measured 8.9 (Afanas'ev and Stesmans, 2000)."], "quench_ps": 13.8, "partly_crystallised": false, "density_g_cm3": 7.997, "optical_permittivity_zz": 3.859, "gap_ev": {"r2scan": 4.005, "hse06": 4.992, "dielectric_dependent_pbe0": 5.805, "dielectric_dependent_pbe0_with_vibrations": 5.761}, "cations": {"Hf": {"anions_around": 6.0, "median_bond_angstrom": 2.102}, "Tb": {"anions_around": 6.176, "median_bond_angstrom": 2.3}}, "largest_force_left_ev_angstrom": 0.051, "structure_from_learned_potential": {"lattice_angstrom": [[11.413, 0.0, 0.0], [0.0, 11.413, 0.0], [0.0, 0.0, 11.413]], "sites_fractional": [["Tb", 0.5659, 0.7304, 0.7536], ["O", 0.5311, 0.8177, 0.3107], ["Tb", 0.639, 0.5171, 0.0233], ["O", 0.426, 0.7001, 0.8846], ["O", 0.0487, 0.6748, 0.3082], ["O", 0.3906, 0.0616, 0.4023], ["Tb", 0.3209, 0.2218, 0.5106], ["Tb", 0.0745, 0.5259, 0.4853], ["Tb", 0.3219, 0.3164, 0.2369], ["Tb", 0.1098, 0.5547, 0.1729], ["Tb", 0.8119, 0.7545, 0.5175], ["Tb", 0.5287, 0.4516, 0.5308], ["Tb", 0.5176, 0.0246, 0.7313], ["O", 0.1503, 0.1799, 0.6127], ["O", 0.8036, 0.8795, 0.3627], ["O", 0.5394, 0.1647, 0.8728], ["Tb", 0.3804, 0.7716, 0.1867], ["O", 0.0858, 0.1541, 0.8648], ["Hf", 0.846, 0.717, 0.9452], ["O", 0.2766, 0.4666, 0.8375], ["O", 0.2446, 0.6773, 0.0771], ["O", 0.444, 0.3271, 0.3919], ["O", 0.6902, 0.3677, 0.445], ["O", 0.5131, 0.8724, 0.5823], ["Tb", 0.3645, 0.5454, 0.9896], ["O", 0.0875, 0.9607, 0.3589], ["Tb", 0.7693, 0.5118, 0.74], ["Tb", 0.6224, 0.6533, 0.2659], ["O", 0.2946, 0.8174, 0.3478], ["Tb", 0.4222, 0.3222, 0.7939], ["O", 0.8903, 0.8716, 0.8708], ["O", 0.1236, 0.9192, 0.8706], ["O", 0.1052, 0.4696, 0.6706], ["O", 0.7644, 0.4018, 0.9288], ["O", 0.8421, 0.342, 0.6921], ["Tb", 0.699, 0.2524, 0.8211], ["O", 0.6763, 0.1142, 0.3852], ["O", 0.8303, 0.1144, 0.8913], ["O", 0.187, 0.6848, 0.7863], ["Tb", 0.2788, 0.8166, 0.9217], ["Tb", 0.4155, 0.7297, 0.4837], ["O", 0.3879, 0.1491, 0.6707], ["O", 0.1661, 0.4398, 0.3241], ["O", 0.3, 0.209, 0.8981], ["Hf", 0.8052, 0.9989, 0.7498], ["O", 0.4943, 0.623, 0.1235], ["O", 0.6687, 0.4569, 0.2046], ["Hf", 0.2799, 0.5537, 0.6807], ["O", 0.6001, 0.385, 0.7091], ["O", 0.7615, 0.6954, 0.1048], ["Tb", 0.2507, 0.023, 0.2765], ["O", 0.374, 0.9666, 0.8475], ["O", 0.8875, 0.8997, 0.6272], ["O", 0.2523, 0.1646, 0.1234], ["O", 0.4776, 0.2216, 0.1584], ["O", 0.6868, 0.1147, 0.6702], ["O", 0.9111, 0.936, 0.1344], ["Tb", 0.6097, 0.272, 0.2818], ["O", 0.6975, 0.6402, 0.8766], ["O", 0.9566, 0.4275, 0.1885], ["O", 0.4995, 0.422, 0.9461], ["O", 0.0218, 0.1882, 0.0988], ["Tb", 0.983, 0.0195, 0.9761], ["O", 0.9179, 0.1252, 0.6598], ["Tb", 0.0387, 0.2828, 0.307], ["Tb", 0.5529, 0.9731, 0.4188], ["Tb", 0.2239, 0.062, 0.7618], ["O", 0.6955, 0.6425, 0.6239], ["Tb", 0.0776, 0.5453, 0.8695], ["Tb", 0.8172, 0.457, 0.3262], ["O", 0.7958, 0.6396, 0.3568], ["Tb", 0.835, 0.0537, 0.2753], ["O", 0.2287, 0.4113, 0.0819], ["Tb", 0.1317, 0.7947, 0.4409], ["O", 0.2049, 0.2016, 0.3507], ["Tb", 0.413, 0.1055, 0.0173], ["O", 0.9276, 0.1524, 0.4066], ["O", 0.3538, 0.3976, 0.6171], ["Tb", 0.0223, 0.2815, 0.7267], ["O", 0.5091, 0.5915, 0.4034], ["O", 0.0309, 0.3687, 0.9211], ["O", 0.9491, 0.3863, 0.4472], ["O", 0.9211, 0.6325, 0.8007], ["O", 0.991, 0.6956, 0.5493], ["O", 0.3417, 0.9331, 0.1021], ["Tb", 0.0335, 0.047, 0.5303], ["O", 0.1466, 0.9125, 0.6135], ["O", 0.4417, 0.6193, 0.6443], ["O", 0.7889, 0.2319, 0.2016], ["Tb", 0.8958, 0.7699, 0.2288], ["Tb", 0.0351, 0.8021, 0.7276], ["Hf", 0.1607, 0.2582, 0.9975], ["O", 0.6607, 0.9003, 0.7825], ["Tb", 0.8801, 0.3135, 0.0548], ["O", 0.9896, 0.647, 0.0258], ["O", 0.2365, 0.6398, 0.525], ["Tb", 0.7917, 0.2272, 0.5342]]}, "structure_after_r2scan": {"lattice_angstrom": [[11.616, -0.713, 0.226], [-0.713, 11.204, -0.471], [0.226, -0.471, 11.334]], "sites_fractional": [["Tb", 0.5757, 0.7007, 0.8055], ["O", 0.586, 0.887, 0.2361], ["Tb", 0.6541, 0.5167, 0.0344], ["O", 0.4396, 0.7408, 0.9483], ["O", 0.0731, 0.6739, 0.3548], ["O", 0.3253, 0.0363, 0.3905], ["Tb", 0.3063, 0.2215, 0.5084], ["Tb", 0.0628, 0.5285, 0.4991], ["Tb", 0.3184, 0.3332, 0.2438], ["Tb", 0.1248, 0.5575, 0.2014], ["Tb", 0.7807, 0.7269, 0.5351], ["Tb", 0.5572, 0.4523, 0.5385], ["Tb", 0.5079, 0.0157, 0.7155], ["O", 0.1401, 0.1666, 0.6078], ["O", 0.7899, 0.8601, 0.3634], ["O", 0.5307, 0.18, 0.8615], ["Tb", 0.428, 0.7941, 0.1496], ["O", 0.0813, 0.1541, 0.8546], ["Hf", 0.8669, 0.7421, 0.9907], ["O", 0.2647, 0.4762, 0.851], ["O", 0.2376, 0.671, 0.0673], ["O", 0.4443, 0.3281, 0.3888], ["O", 0.6916, 0.3665, 0.4291], ["O", 0.4784, 0.8914, 0.5534], ["Tb", 0.3729, 0.548, 0.0013], ["O", 0.0822, 0.9194, 0.339], ["Tb", 0.8103, 0.5286, 0.7489], ["Tb", 0.6552, 0.7135, 0.2774], ["O", 0.3654, 0.789, 0.3412], ["Tb", 0.4344, 0.3252, 0.7797], ["O", 0.875, 0.8744, 0.8562], ["O", 0.1132, 0.9186, 0.8825], ["O", 0.114, 0.4465, 0.6543], ["O", 0.7731, 0.4084, 0.9244], ["O", 0.8508, 0.3466, 0.6854], ["Tb", 0.7041, 0.2542, 0.8034], ["O", 0.6474, 0.1134, 0.3827], ["O", 0.8284, 0.1228, 0.8778], ["O", 0.186, 0.6843, 0.7931], ["Tb", 0.2682, 0.8268, 0.9278], ["Tb", 0.4284, 0.7064, 0.5051], ["O", 0.3841, 0.1385, 0.6512], ["O", 0.1673, 0.4421, 0.3369], ["O", 0.2969, 0.2247, 0.8906], ["Hf", 0.7976, 0.9935, 0.7362], ["O", 0.5083, 0.6163, 0.1487], ["O", 0.7131, 0.4107, 0.174], ["Hf", 0.2695, 0.5453, 0.6925], ["O", 0.6073, 0.351, 0.6818], ["O", 0.7709, 0.6754, 0.1291], ["Tb", 0.2168, 0.0329, 0.2402], ["O", 0.3592, 0.9751, 0.8401], ["O", 0.8897, 0.8866, 0.6182], ["O", 0.2368, 0.1763, 0.1099], ["O", 0.4676, 0.2596, 0.1407], ["O", 0.6866, 0.0991, 0.6632], ["O", 0.8979, 0.9015, 0.1099], ["Tb", 0.6065, 0.263, 0.2653], ["O", 0.7247, 0.654, 0.9042], ["O", 0.9682, 0.4212, 0.1912], ["O", 0.5171, 0.4831, 0.8987], ["O", 0.0131, 0.1959, 0.0931], ["Tb", 0.9681, 0.0277, 0.9664], ["O", 0.9046, 0.1224, 0.6378], ["Tb", 0.0286, 0.2703, 0.296], ["Tb", 0.494, 0.9782, 0.394], ["Tb", 0.2157, 0.0597, 0.7506], ["O", 0.6795, 0.6055, 0.655], ["Tb", 0.0919, 0.5696, 0.927], ["Tb", 0.8267, 0.4631, 0.3216], ["O", 0.824, 0.6458, 0.362], ["Tb", 0.7732, 0.0191, 0.2598], ["O", 0.2359, 0.4212, 0.0949], ["Tb", 0.199, 0.8176, 0.4411], ["O", 0.192, 0.2044, 0.344], ["Tb", 0.3988, 0.1244, 0.0019], ["O", 0.909, 0.1219, 0.3812], ["O", 0.3643, 0.401, 0.6213], ["Tb", 0.0184, 0.2779, 0.727], ["O", 0.5854, 0.634, 0.4408], ["O", 0.0334, 0.3751, 0.9274], ["O", 0.9344, 0.3708, 0.4369], ["O", 0.9489, 0.6453, 0.8547], ["O", 0.9273, 0.6362, 0.6064], ["O", 0.3351, 0.948, 0.1007], ["Tb", 0.0102, 0.0265, 0.5132], ["O", 0.1358, 0.9099, 0.6076], ["O", 0.4339, 0.6374, 0.6788], ["O", 0.7564, 0.1769, 0.1614], ["Tb", 0.9422, 0.7778, 0.2601], ["Tb", 0.0198, 0.7923, 0.7319], ["Hf", 0.1559, 0.2721, 0.9908], ["O", 0.6456, 0.8824, 0.7517], ["Tb", 0.8606, 0.3082, 0.0533], ["O", 0.9993, 0.6748, 0.0844], ["O", 0.2369, 0.6484, 0.542], ["Tb", 0.788, 0.2264, 0.5175]]}, "run_times": ["r²SCAN and HSE06 on the channel's crystal in our DFT code (8 atoms): 49 s on 16 vCPUs (AMD EPYC).", "melt, quench and vibrations of the glass with PET-MAD, 6 runs (97 atoms): 772 to 885 s each on 4 vCPUs (Intel Xeon).", "r²SCAN relaxation of the glass in our DFT code, 6 runs (97 atoms): 144 to 736 s each on 16 vCPUs (AMD EPYC, Intel Xeon).", "levels of the glass in our DFT code, once with HSE06 and twice with dielectric-dependent PBE0, 6 runs (97 atoms): 218 to 543 s each on 16 vCPUs (AMD EPYC, Intel Xeon).", "melt and quench of the insulator on the channel with PET-MAD, 10 runs (220 atoms): 652 to 1,135 s each on 16 vCPUs (AMD EPYC, Intel Xeon).", "r²SCAN relaxation of the stack in our DFT code, 10 runs (220 atoms): 231 to 627 s each on 16 vCPUs (AMD EPYC, Intel Xeon)."]}